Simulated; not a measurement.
{"formula": "NbFe2", "space_group": "P6_3/mmc", "property": "a calculation that gave no result", "of": "relaxed structure and ground state", "method": {"name": "OFR2", "program": "VASP 6.6.1", "in_general": "The crystal is relaxed with density functional theory in VASP, a plane-wave PAW code, using OFR2, a meta-GGA functional that takes the density's Laplacian in place of the orbitals' kinetic energy, with spin. DFT starts from a learned potential's guess (PET-MAD or PET-OMat) where that lies near the starting structure, and from the starting structure too where the guess goes far. A few collinear magnetic orders are tried wherever a moment survives, and the relaxation keeps the starting symmetry unless such an order lowers it. All this is at 0 K, for perfectly ordered crystals, without zero-point energy, spin–orbit coupling, a Hubbard U or long-range dispersion forces. VASP gives the energies, forces and stresses, and our own optimiser moves the atoms and the cell, with the stress corrected for the finite cutoff. In our tests 14 of 17 magnets with up to four atoms gave a result, for 4 to 38 core-hours each, and most larger ones hadn't after three hours on 16 CPUs. Its stress missed its energy's slope by enough to move the volumes of elemental H, Mn and Fe by 4 to 5%, and its forces on Zr were noisy by up to 0.08 eV/Å. Two elements that it doesn't take here converged in it to energies that seem too low by over 0.1 eV per atom, and a compound could do the same."}, "notes": ["Its times may leave out other runs that it had begun."], "structure": {"relaxed_in": null, "starting_structure": "a calculated one from the Materials Project", "before_relaxation": {"space_group": "P6_3/mmc", "cell": {"a": 4.777, "c": 8.078}, "sites": [["Nb", "4f", "1/3", "2/3", 0.0669], ["Fe", "2a", 0, 0, 0], ["Fe", "6h", 0.8297, 0.6594, 0.25]]}}, "notes_on_the_results": {"notes": ["The electrons did not reach self-consistency."]}, "run_times": {"this_calculation": ["VASP, OFR2 single point (12 atoms, 48 k-points, spin-polarised, light settings): 43 min on 4 vCPUs (AMD EPYC).", "The learned potential PET-OMat, finite-difference Hessian to precondition DFT's relaxation (12 atoms): 7 s on 4 vCPUs (AMD EPYC).", "VASP, OFR2 relaxation, with its SCF unconverged, 2 runs (12 atoms, 196 k-points, spin-polarised): 51 to 64 min each on 16 vCPUs (AMD EPYC).", "VASP, check of an input that wasn't run, unfinished: 2 s on 16 vCPUs (AMD EPYC).", "Together these used 34 vCPU-hours."]}}